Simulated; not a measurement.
{"formula": "Lu5Pt3", "space_group": "P6_3/mcm", "property": "relaxed structure and formation energy", "method": {"name": "r²SCAN", "program": "dft", "known_error": "On alloys and other crystals with few anions or none in our tests, it missed measured formation enthalpies by 0.05 eV per atom and volumes by 1.5% on average. Its competing phases and elements may have used any of our builds. Put on one zero, their energies agreed within 0.13 meV per atom in nine of ten, but about one magnetic run in fifty ended in another state."}, "notes": ["A learned potential took the relaxation's first steps, and DFT finished it. No distortion of lower symmetry was looked for, except any that an order of spins or orbitals brings, so the crystal may be unstable against one.", "The values with spin–orbit coupling rest on a further run, with no atom moved. All the others leave it out.", "The hull is built from a list of measured and predicted phases of these elements, in the same method. Most of those were relaxed by a learned potential and then loosely by DFT, which in a few left the potential's cell as it was.", "In our tests the cohesive energies of 22 transition metals missed by 0.4 eV per atom on average, and a compound carries its elements' errors in proportion.", "The states at the Fermi level are averaged over about 0.1 eV.", "A label such as Lu1 counts that element's sites, in the structure's order.", "The formation energy is relative to hcp Lu (ferromagnetic in r²SCAN, unlike the real metal; the moments lower that metal by about 25 meV per Lu atom) and fcc Pt.", "Our list of phases has no other structure of this formula, so none was compared."], "values": {"formation_energy_eV_per_atom": -1.108, "energy_above_hull_meV_per_atom": 29, "cohesive_energy_eV_per_atom": 5.94, "band_gap_eV": 0.0, "states_at_fermi_level_per_eV_per_atom": 0.77, "unenhanced_sommerfeld_coefficient_mJ_per_K2_per_mol_of_atoms": 1.81, "density_g_per_cm3": 13.74, "volume_Å3_per_atom": 22.05, "magnetic_order": "none", "formation_energy_with_spin_orbit_eV_per_atom": -1.099, "band_gap_with_spin_orbit_eV": 0.0, "states_at_fermi_level_with_spin_orbit_per_eV_per_atom": 0.82, "dimensions_of_bonding": 3, "is_polar": false, "nearest_neighbours_Å": {"Lu–Pt": 2.86}, "neighbours": {"Lu1": "6 Pt at 2.94 Å and 8 Lu (2 at 2.97 and 6 at 3.51 Å)", "Lu2": "5 Pt (2 at 2.86, 1 at 2.96 and 2 at 3.22 Å) and 10 Lu (4 at 3.51, 2 at 3.53 and 4 at 3.61 Å)", "Pt": "9 Lu at 2.86 to 3.22 Å and 2 Pt at 3.44 Å"}, "lowest_mixture_of_other_formulas": [{"formula": "Lu2Pt", "space_group": "Pnma", "share_of_atoms": 0.625, "formation_energy_eV_per_atom": -1.053, "structure_is_from": "the Materials Project"}, {"formula": "Lu5Pt4", "space_group": "Pnma", "share_of_atoms": 0.375, "formation_energy_eV_per_atom": -1.275, "structure_is_from": "the Materials Project"}], "energy_above_that_mixture_meV_per_atom": 29}, "structure": {"cell": {"a": 8.278, "c": 5.947}, "sites": [["Lu", "4d", "1/3", "2/3", 0], ["Lu", "6g", 0.2466, 0, 0.25], ["Pt", "6g", 0.6047, 0, 0.25]], "relaxed_in": "r²SCAN", "before_relaxation": {"source": "a calculated one from the Materials Project", "space_group": "P6_3/mcm", "cell": {"a": 8.239, "c": 5.976}, "sites": [["Lu", "4d", "1/3", "2/3", 0], ["Lu", "6g", 0.2469, 0, 0.25], ["Pt", "6g", 0.6048, 0, 0.25]]}}, "notes_on_the_results": {"notes": ["The relaxed crystal is itself among the listed phases, one from the Materials Project, and the Materials Project or the COD lists a sample in its space group.", "No lower state came from starting with parallel or opposed spins."]}, "run_times": {"relaxation_and_ground_state": ["r²SCAN single point, 17 runs (16 atoms): from 15 s (6×6×6 k-mesh, light settings) to 2.7 min (150 k-points, spin-polarised, light settings) on 4 vCPUs, summing to 19 min.", "r²SCAN single point (32 atoms, 108 k-points, spin-polarised, light settings): 84 s on 16 vCPUs (AMD EPYC 9R45).", "r²SCAN relaxation (16 atoms, 150 k-points, 5 steps): 42 s on 4 vCPUs (Intel Xeon 6975P-C).", "r²SCAN single point with band energies (16 atoms, 175 k-points, bands at 78 k-points): 78 s on 4 vCPUs (Intel Xeon 6975P-C).", "r²SCAN single point with density of states (16 atoms, 80 k-points, 640-point k-mesh for the density of states): 48 s on 4 vCPUs (Intel Xeon 6975P-C).", "r²SCAN+SOC single point with density of states (16 atoms, 80 k-points, 640-point k-mesh for the density of states): 2.2 min on 4 vCPUs (AMD EPYC 9R45).", "Together these used 2.0 vCPU-hours."]}}